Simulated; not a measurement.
{"defect": "a vacancy of O", "passivant": "H", "place": "1.0 Å into the amorphous HfO₂ from interface 2, the lower (001) face of Si under HfO₂", "stack": "HfO₂ on Si(001)", "series": ["the passivants of one O vacancy (at O120, a vacancy of O) in a stack of HfO₂ on Si(001), by the passivant"], "model": "The clean cell has 237 atoms and is 10.9 × 10.9 Å in the plane. It repeats 17 Å of Si and 14 Å of amorphous HfO₂, with no vacuum. The cell is a periodic stack of 17 Å of Si(001), at its own r²SCAN lattice in the plane, and 14 Å of amorphous HfO₂, of about 10.0 g/cm³. The channel's two faces have 24 Si–O and 4 Si–H bonds, and 2 Si–Si between their own atoms. The film has just enough oxygen to close every shell. The learned potentials NEP89 and PET-MAD melted the film and cooled it over about 160 ps, with restraints that kept the faces' chosen bonds, the layers and a small dipole, and kept it from crystallising. It was chosen from several such quenches for a clean gap and a weak field in the channel, in r²SCAN. r²SCAN made and undid 24 defects in it, to let it settle, and relaxed its atoms and its period. A real interface has many local structures, and this is only one model.", "method": "Plane-wave PAW DFT in our DFT code, with waves that fade out about a cutoff of 510 eV and end at 561, the one k-point (¼, ¼, ¼) and 0.01 eV of Gaussian smearing. The meta-GGA r²SCAN and the screened hybrid HSE06 each relaxed all the atoms, at a fixed lattice. The learned potential PET-MAD, which knows no charge, relaxed 40 starts of the bare defect and 46 with the passivant, and proposed their forms. Rough neutral single points, and then the relaxed states' orbitals, suggested which charges could be stable with the Fermi level between about -1.6 and 2.7 eV on HSE06's scale below. No charge past ±4 was tried, nor past ±2 in a cell that differs from the clean one only by an O atom or an added H. r²SCAN relaxed the likeliest forms, and any that were built by rule, with the charge +2, +1 or 0 when bare and +3, +2, +1, 0 or −1 with the passivant. In each charge that the bare defect or the passivated one held, it also relaxed any new form among the lowest two that another learned potential found from those forms and 32 or more distortions. For the bare and the passivated defect that search had two rounds, whose starts and forms are counted together, repeats included. The second had more and other distortions, and handed up to twice as many forms to r²SCAN. In the end each charge's Gaussian was moved across the layers from the defect's centre, by its fitted dipole over that charge and by 4 Å at most. The dipole was fitted again there, and that correction is the one used unless it gave a lower energy. The forms were then ranked again. HSE06 relaxed the lowest of them, and further starts. Each charge's lowest state was then solved again with a free spin and a search for lower electronic states. A charge counts only if it stays at the defect, and its periodic images are removed by this study's own solution of Komsa and Pasquarello's model for layered dielectrics. The single points are only of the charges that HSE06 holds. So small a cell can't show a shallow level. A layer's band edges are calculated apart, in the same functional on a k-mesh, and lined up by the potential at its inner atoms. They are the bulk material's, and lack a thin layer's confinement, though a monolayer's are those of the lone sheet. A crystal's have r²SCAN's shift from spin–orbit coupling, which nothing else has, and a glass's lie in the tails of its bands. No energy has vibrations or temperature.", "known_errors": "Against 10 measured activation energies of H₂'s reaction with dangling bonds and of the H's loss, with zero-point terms, HSE06 was 0.35 eV off on average (16% of their size). That missed our marks, but beat predicting no change between like cases. The others' mean misses were: HISS 0.36 eV (17%), r²SCAN 0.39 eV (18%). At the Si and Ge of a channel, its barriers counted from H₂ in the gas were on average 0.33 eV too low (21%), and its energies to free an H atom 0.48 eV too high (18%). Some of the measured barriers count from H₂ dissolved in the oxide, which could move that first error by 0.1 eV (6%) either way. Those are all in Si, SiGe, SiC or SiO₂, and no other material's, passivant's or step's energy was checked. r²SCAN's anharmonic X–H stretches were on average 2.6% from 12 measured ones, some of them on free surfaces. That failed our check, as it did no better between like cases than predicting no change. Against 10 measured levels of dangling bonds at Si and SiC under SiO₂, HSE06 was 0.58 eV off on average (28% of the gap). That failed our check, as it did no better between like cases than predicting no change. On Si its +1/0 levels were on average 0.31 eV too low (28%), and its 0/−1 levels 0.13 eV too high (12%). On SiC those of a C adatom over a second-layer C, which may not be the measured centre, were 2.01 eV too high (62%). Against 46 measured levels of main-group defects in bulk crystals, placed in the middle of such stacks' channels, HSE06 gave a value for 43, and was 0.13 eV off on average (7% of the gap). That missed our marks, but beat predicting no change between like cases. Against 24 measured levels of transition metals placed likewise, HSE06 was 0.18 eV off on average (13% of the gap). That passed our check. Against 9 measured levels in insulators, which are less surely assigned, HSE06 gave a value for 7, and was 0.54 eV off on average (8% of the insulator's calculated gap), mostly too low. That missed our marks, but beat predicting no change between like cases. Against 36 measured valence offsets at insulators, HSE06 was 0.73 eV off on average (36% of their size), mostly too low. That missed our marks, but beat predicting no change between like cases. HSE06's isotropic hyperfine couplings were a median of 22% from 9 measured ones. That missed our marks, but beat predicting no change between like cases. This stack's HSE06 barrier for holes from Si into amorphous HfO₂, as a mean over its interfaces, is 0.20 eV (8%) under the median of 6 laboratories' measurements, which span 0.6 eV. This stack's HSE06 barrier for electrons from the valence edge of Si into amorphous HfO₂, as a mean over its interfaces, is 0.07 eV (2%) under one laboratory's measurement. A 4×4 k-mesh moved r²SCAN's formation energies of seven defects by up to 0.03 eV (about 1%) in a stack on Si that is 12 Å wide, and a Si vacancy's by 0.18 eV (about 5%) in one of 11 Å. The search for forms had one round unless the method says two, and it can miss a lower one, above all in a glass. After one round, a harder search put some charge over 0.1 eV lower in r²SCAN in 18 of 70 random defects, by 0.55 eV on average (19% of those formation energies) and up to 1.3. After two, a third round did so in 8 of 50 others, by 0.47 eV on average (23% of those formation energies) and up to 1.0. A state with fewer than two unpaired electrons had our DFT code's light search for lower electronic states, and its standard one lowered none of 180 such states. In 139 defects, VASP's r²SCAN levels on the same structures differed by 0.02 eV on average (0.8% of the first layer's HSE06 gap). In 73 cases drawn at random, a wider search from another seed found a passivated form over 0.1 eV lower in r²SCAN for 21, by up to 3.44 eV (74% of its binding energy). In 69 cases, VASP's r²SCAN binding energy on the same structures differed by 0.03 eV on average (0.5%).", "notes": ["In HSE06's charge +3 the passivated vacancy has moved or spread, by the test that the bare one has. Such a charge's energies and levels include that rearrangement.", "The lone interstitial: In HSE06's charge +1 it brings the new bonds O131–Hf215 and O233–H238.", "At a level outside the gap of Si, one of the two charges would in time give its carrier to those bands. It stays at the defect here, since this thin cell's gap is wider or its own atoms hold it.", "Bare: No vacancy was annealed. An ionic glass can close up around an ionised one, so charge +2 may reach lower forms, which would raise its levels. In two bulk cells of amorphous IGZO, anneals gained 0.5 to 0.9 eV, though much of that may have been the glass's own ageing.", "Bare: The defect may have further levels in its own layer's wider gap, since a charge whose orbital lies in the bands of Si can't be kept on it here.", "With the passivant: In HSE06 these atoms have left their sites in the clean stack, by up to 3.6 Å: in charge +3, O155. The energies and levels of such a charge include that rearrangement.", "With the passivant: In charge +2 the atoms ended in different forms in HSE06 and r²SCAN, so part of their difference is one of structure.", "With the passivant: The defect may have further levels in its own layer's wider gap, since a charge whose orbital lies in the bands of Si can't be kept on it here."], "conventions": "Edges, levels and orbitals count from each functional's own valence edge of Si, where that layer comes nearest to the bare defect, though a lone interstitial inside that layer counts from the edge at its own place. A built-in field makes that edge vary with depth, which moves any energy that changes the charge. A binding energy is what it takes to remove the passivant, and a reaction energy is negative where passivation gives energy off. An energy at an edge or at mid-gap has the Fermi level there in Si, and each defect in its lowest held charge. Atoms keep their numbers in the clean stack, added ones follow those, and z runs across the layers. Each near atom is at its periodic image nearest the defect, so a bond may cross the cell's edge. An IAO charge is an atom's charge in our DFT code's intrinsic atomic orbitals.", "band_edges_eV": {"HSE06": {"Si": {"valence": 0.0, "conduction": 1.13}, "amorphous HfO₂": {"valence": -2.84, "conduction": 2.72}}, "HISS": {"Si": {"valence": 0.0, "conduction": 1.41}, "amorphous HfO₂": {"valence": -3.2, "conduction": 3.16}}, "TASK": {"Si": {"valence": 0.0, "conduction": 1.0}, "amorphous HfO₂": {"valence": -2.58, "conduction": 2.74}}, "r²SCAN": {"Si": {"valence": 0.0, "conduction": 0.76}, "amorphous HfO₂": {"valence": -2.31, "conduction": 2.14}}, "G₀W₀ from HSE06, in the bulk crystal, on HSE06's scale, with no like correction to the defect's levels": {"known_error": "G₀W₀'s edges aren't shown to be better than the hybrids'. It has no vertex terms or vibrations, its gap of Si is 1.41 eV, or 26% over the 1.12 measured at room temperature, and a start from r²SCAN made seven crystals' gaps 6 to 15% narrower.", "Si": {"valence": -0.55, "conduction": 0.86}}}, "binding_energy_eV": {"against a free H atom": {"with both in charge +2": {"HSE06": 2.42, "HISS": 2.54, "r²SCAN": 2.6}, "with both in charge +1": {"HSE06": 3.56, "HISS": 3.66, "r²SCAN": 3.59}, "at the valence edge": {"HSE06": 3.56, "HISS": 3.63, "r²SCAN": 3.42}, "at mid-gap": {"HSE06": 3.03, "HISS": 3.2, "r²SCAN": 3.04}, "at the conduction edge": {"HSE06": 2.46, "HISS": 2.49, "r²SCAN": 2.66}}, "against interstitial H, as found at one place 6.9 Å into the amorphous HfO₂": {"at the valence edge, where HSE06 gives that the charge +1": {"HSE06": 0.76, "r²SCAN": 0.85}, "at mid-gap, where HSE06 gives that the charge +1": {"HSE06": 0.79, "r²SCAN": 0.85}, "at the conduction edge, where HSE06 gives that the charge +1": {"HSE06": 0.79, "r²SCAN": 0.85}}}, "reaction_energy_at_mid-gap_eV": {"exchanging atoms with H₂ molecules": {"HSE06": -0.76, "HISS": -0.93, "r²SCAN": -0.71}}, "effect on the gap of Si": {"bare, it has a deep level in the gap; with the passivant, it has the charge +1 across the gap, as a fixed charge or an ionised donor": ["HSE06"], "bare, it has a deep level in the gap; with the passivant, it has a deep level in the gap": ["HISS"], "bare, it is neutral across the gap; with the passivant, it has the charge +1 across the gap, as a fixed charge or an ionised donor": ["TASK", "r²SCAN"]}, "lowest_held_charges_as_the_Fermi_level_rises_through_that_gap": {"bare": {"HSE06": ["+1", "0"], "HISS": ["+2", "+1", "0"], "TASK": ["0"], "r²SCAN": ["0"]}, "passivated": {"HSE06": ["+1"], "HISS": ["+3", "+1"], "TASK": ["+1"], "r²SCAN": ["+1"]}}, "charge_transition_levels_eV": {"bare": {"+2/+1": {"HSE06": -0.04, "HISS": 0.06, "TASK": -0.37, "r²SCAN": -0.31}, "+1/0": {"HSE06": 0.03, "HISS": 0.24, "TASK": -0.24, "r²SCAN": -0.17}}, "passivated": {"+3/+2, which are never the lowest together in HSE06": {"HSE06": 0.96, "HISS": 1.09, "TASK": 0.84, "r²SCAN": 0.59}, "+3/+1": {"HSE06": -0.11, "HISS": 0.02, "TASK": -0.35, "r²SCAN": -0.36}, "+2/+1, which are never the lowest together in HSE06": {"HSE06": -1.18, "HISS": -1.05, "TASK": -1.54, "r²SCAN": -1.31}}}, "agreement_of_the_functionals": {"spread_of_the_binding_energy_at_mid-gap": "0.17 eV, or 6% of HSE06's binding energy", "all_give_the_reaction_with_the_elements_one_sign": true}, "bare_at_mid-gap_in_HSE06": [{"charge": "0", "net_spin_moment_mu_B": 0, "atoms": [{"atom": "Si2", "bonds_angstrom": {"O118": 1.673, "Si10": 2.386, "Si9": 2.451, "Hf143": 2.934}, "bond_angles_degrees": [85.4, 96.2, 101.9, 102.2, 108.4, 148.4], "iao_charge": 0.26, "iao_charge_in_the_clean_stack": 1.06}, {"atom": "Hf143", "bonds_angstrom": {"O161": 2.041, "O197": 2.057, "O155": 2.067, "O158": 2.206, "O134": 2.215, "Si2": 2.934}, "iao_charge": 1.49, "iao_charge_in_the_clean_stack": 1.58}, {"atom": "O158", "bonds_angstrom": {"Hf169": 2.026, "Hf143": 2.206, "Hf147": 2.279}, "bond_angles_degrees": [101.5, 121.1, 136.4], "iao_charge": -0.83, "iao_charge_in_the_clean_stack": -0.84}, {"atom": "Hf215", "bonds_angstrom": {"O233": 1.926, "O151": 1.97, "O221": 1.987, "O161": 2.113, "O128": 2.294}, "iao_charge": 1.61, "iao_charge_in_the_clean_stack": 1.61}], "distances_across_the_defect_angstrom": {"Si2–Hf143": 2.93}, "broken_bonds_angstrom": {"O158–Hf215": 3.2}, "largest_move_of_a_host_atom_angstrom": {"within 5 Å": 0.57, "beyond": 0.29}, "localised_orbitals": [{"eV": -0.51, "spin": "both", "filling": 1.0, "share_on_the_near_atoms": 0.44, "largest_shares": {"Si2": 0.19, "Hf143": 0.07, "Si10": 0.06, "O118": 0.04}}], "included_correction_for_periodic_images_eV": -0.02}], "passivated_in_HSE06": [{"charge": "+3", "net_spin_moment_mu_B": 0, "atoms": [{"atom": "H238", "bonds_angstrom": {"Si2": 1.506}, "iao_charge": -0.16}, {"atom": "Si2", "bonds_angstrom": {"H238": 1.506, "O118": 1.64, "O155": 1.686, "Si9": 2.345}, "bond_angles_degrees": [95.8, 100.3, 103.7, 114.0, 116.5, 123.0], "iao_charge": 1.06, "iao_charge_in_the_clean_stack": 1.06}, {"atom": "Si10", "bonds_angstrom": {"O155": 1.771, "Si7": 2.327, "Si20": 2.377, "Si21": 2.381}, "bond_angles_degrees": [96.6, 97.6, 103.6, 112.8, 122.7, 124.3], "iao_charge": 0.4, "iao_charge_in_the_clean_stack": -0.17}, {"atom": "O155", "bonds_angstrom": {"Si2": 1.686, "Si10": 1.771, "Hf143": 2.392}, "bond_angles_degrees": [97.0, 124.7, 137.2], "iao_charge": -0.85, "iao_charge_in_the_clean_stack": -0.77}, {"atom": "Hf174", "bonds_angstrom": {"O196": 1.956, "O121": 1.968, "O187": 2.052, "O137": 2.126, "O134": 2.202}, "iao_charge": 1.62, "iao_charge_in_the_clean_stack": 1.63}, {"atom": "Hf212", "bonds_angstrom": {"O216": 1.992, "O161": 2.034, "O167": 2.089, "O231": 2.129, "O175": 2.166, "O187": 2.171}, "iao_charge": 1.6, "iao_charge_in_the_clean_stack": 1.59}, {"atom": "O158", "bonds_angstrom": {"Hf169": 2.038, "Hf143": 2.082, "Hf147": 2.344}, "bond_angles_degrees": [98.8, 123.5, 137.4], "iao_charge": -0.82, "iao_charge_in_the_clean_stack": -0.84}, {"atom": "Hf215", "bonds_angstrom": {"O233": 1.908, "O221": 1.945, "O151": 1.959, "O128": 1.97}, "bond_angles_degrees": [77.0, 86.1, 94.0, 112.0, 119.4, 126.7], "iao_charge": 1.6, "iao_charge_in_the_clean_stack": 1.61}], "new_bonds_angstrom": {"Si2–O155": 1.69, "Si2–H238": 1.51, "Si10–O155": 1.77, "Hf179–O181": 2.64}, "broken_bonds_angstrom": {"Si2–Si10": 3.06, "O155–Hf174": 4.84, "O155–Hf212": 5.16, "O158–Hf215": 3.46, "O161–Hf215": 3.33}, "largest_move_of_a_host_atom_angstrom": {"within 5 Å": 3.56, "beyond": 0.65}, "included_correction_for_periodic_images_eV": 0.21}, {"charge": "+2", "net_spin_moment_mu_B": 1, "atoms": [{"atom": "H238", "bonds_angstrom": {"Si2": 1.563, "Hf143": 2.175}, "bond_angles_degrees": [99.2], "iao_charge": -0.19}, {"atom": "Si10", "bonds_angstrom": {"Si21": 2.323, "Si20": 2.343, "Si7": 2.345}, "bond_angles_degrees": [96.9, 109.8, 124.0], "iao_charge": -0.11, "iao_charge_in_the_clean_stack": -0.17}, {"atom": "Si2", "bonds_angstrom": {"H238": 1.563, "O118": 1.608, "O155": 1.669, "Si9": 2.455}, "bond_angles_degrees": [93.1, 101.7, 103.0, 103.2, 116.3, 135.5], "iao_charge": 1.1, "iao_charge_in_the_clean_stack": 1.06}, {"atom": "O155", "bonds_angstrom": {"Si2": 1.669, "Hf143": 2.156, "Hf212": 2.358}, "bond_angles_degrees": [94.7, 96.6, 163.4], "iao_charge": -0.86, "iao_charge_in_the_clean_stack": -0.77}, {"atom": "Hf174", "bonds_angstrom": {"O196": 1.952, "O121": 1.964, "O187": 2.037, "O137": 2.114, "O134": 2.2}, "iao_charge": 1.63, "iao_charge_in_the_clean_stack": 1.63}, {"atom": "O158", "bonds_angstrom": {"Hf169": 2.055, "Hf143": 2.079, "Hf147": 2.317}, "bond_angles_degrees": [100.5, 122.3, 135.7], "iao_charge": -0.82, "iao_charge_in_the_clean_stack": -0.84}, {"atom": "Hf215", "bonds_angstrom": {"O233": 1.921, "O221": 1.966, "O151": 1.984, "O128": 2.182, "O161": 2.261}, "iao_charge": 1.63, "iao_charge_in_the_clean_stack": 1.61}], "new_bonds_angstrom": {"Si2–O155": 1.67, "Si2–H238": 1.56, "Hf143–H238": 2.18}, "broken_bonds_angstrom": {"Si2–Si10": 3.46, "O155–Hf174": 3.31, "O158–Hf215": 3.26}, "largest_move_of_a_host_atom_angstrom": {"within 5 Å": 1.13, "beyond": 0.49}, "hirshfeld_spins": {"Si10": 0.48}, "hyperfine_couplings_MHz": [{"atom": "Si10", "isotope": "Si-29", "isotropic": -195.3, "principal_values": [-323.9, -132.0, -129.9]}, {"atom": "Si29", "isotope": "Si-29", "isotropic": -36.2, "principal_values": [-46.2, -31.8, -30.6]}, {"atom": "Si2", "isotope": "Si-29", "isotropic": -41.4, "principal_values": [-43.5, -40.6, -40.1]}, {"atom": "Si7", "isotope": "Si-29", "isotropic": 17.2, "principal_values": [8.6, 20.6, 22.4]}], "localised_orbitals": [{"eV": 0.93, "spin": "down", "filling": 0.0, "share_on_the_near_atoms": 0.56, "largest_shares": {"Si10": 0.34, "H238": 0.07, "Si7": 0.05}}], "included_correction_for_periodic_images_eV": 0.13}, {"charge": "+1", "net_spin_moment_mu_B": 0, "atoms": [{"atom": "H238", "bonds_angstrom": {"Si2": 1.534, "Hf143": 2.359}, "bond_angles_degrees": [124.8], "iao_charge": -0.17}, {"atom": "O158", "bonds_angstrom": {"Hf169": 2.049, "Hf143": 2.123, "Hf147": 2.377}, "bond_angles_degrees": [99.3, 117.4, 139.1], "iao_charge": -0.84, "iao_charge_in_the_clean_stack": -0.84}, {"atom": "Hf215", "bonds_angstrom": {"O233": 1.922, "O151": 1.969, "O221": 1.984, "O161": 2.126, "O128": 2.217}, "iao_charge": 1.61, "iao_charge_in_the_clean_stack": 1.61}], "new_bonds_angstrom": {"Si2–H238": 1.53, "Hf143–H238": 2.36}, "broken_bonds_angstrom": {"O158–Hf215": 3.35}, "largest_move_of_a_host_atom_angstrom": {"within 5 Å": 0.65, "beyond": 0.32}, "included_correction_for_periodic_images_eV": 0.03, "near_atoms_angstrom": {"H238": [0.0, 0.0, 0.0], "Si2": [-0.59, 0.35, 1.37], "Hf143": [0.19, 1.51, -1.8], "O118": [-1.7, 1.48, 0.97], "O155": [-1.77, 0.87, -1.8], "O158": [2.16, 0.78, -1.48], "O123": [1.86, -2.21, -0.25], "O175": [-1.02, -1.86, -2.33], "Si10": [1.08, 1.44, 2.6], "Si9": [-1.73, -1.38, 2.5], "O161": [0.2, 0.65, -3.59], "Hf169": [3.18, -0.99, -1.55], "Hf211": [0.65, -3.06, -2.1], "O134": [-1.16, 3.27, -1.71], "Si5": [2.43, -2.86, 1.18], "O131": [2.04, -1.77, -2.92], "Si7": [2.94, 2.37, 1.45], "Hf147": [3.38, 2.77, -1.94], "Hf215": [1.91, 0.91, -4.83], "O151": [3.35, 1.82, -3.84], "O221": [2.71, -0.84, -5.32], "O233": [1.14, 2.25, -5.97], "O128": [3.32, 1.1, -6.53]}}], "hydrogen's_vibrations_in_r²SCAN": {"charge": "+1", "harmonic_modes_of_its_H_with_all_other_atoms_held_per_cm": [668, 873, 1894], "their_zero_point_energy_eV": {"H": 0.213, "D": 0.151}}, "higher_forms_with_the_passivant": {"charge +3": {"r²SCAN": [{"eV_higher": 0.65, "net_spin_moment_mu_B": 0, "new_bonds_angstrom": {"Si2–Si3": 2.4, "Si2–O155": 1.65, "Si2–H238": 1.57, "Si9–O118": 1.69, "Hf143–H238": 2.12}, "broken_bonds_angstrom": {"Si2–Si9": 3.08, "Si2–Si10": 3.63, "Si3–O118": 3.46, "O155–Hf174": 3.12, "O158–Hf215": 3.32}}, {"eV_higher": 0.73, "net_spin_moment_mu_B": 0, "new_bonds_angstrom": {"Si2–O155": 1.66, "Si2–H238": 1.56, "Hf143–H238": 2.33}, "broken_bonds_angstrom": {"Si2–Si10": 3.61, "O155–Hf174": 3.39, "O158–Hf215": 3.32}}, {"eV_higher": 0.79, "net_spin_moment_mu_B": 0, "new_bonds_angstrom": {"Si2–O155": 1.69, "Si2–H238": 1.48, "Si10–O155": 1.72, "O118–Hf143": 2.11, "O118–Hf212": 2.82}, "broken_bonds_angstrom": {"Si2–Si10": 3.16, "Si3–O118": 3.93, "O155–Hf174": 5.05, "O155–Hf212": 5.09, "O158–Hf215": 3.27}}, {"eV_higher": 0.93, "net_spin_moment_mu_B": 0, "new_bonds_angstrom": {"O155–H238": 0.97}, "broken_bonds_angstrom": {"O155–Hf174": 3.0, "O158–Hf215": 3.42}}, {"eV_higher": 1.1, "net_spin_moment_mu_B": 0, "new_bonds_angstrom": {"O126–Hf147": 2.35, "O158–H238": 1.01, "Hf179–O181": 2.42}, "broken_bonds_angstrom": {"Hf147–O158": 3.41, "O158–Hf215": 3.8}}, {"eV_higher": 1.62, "net_spin_moment_mu_B": 0, "new_bonds_angstrom": {"O125–H238": 0.97}, "broken_bonds_angstrom": {"O158–Hf215": 3.49}}, {"eV_higher": 1.82, "net_spin_moment_mu_B": 0, "new_bonds_angstrom": {"O123–H238": 0.98}, "broken_bonds_angstrom": {"O123–Hf211": 3.02, "Hf147–O158": 3.23, "O158–Hf215": 3.75}}]}, "charge +2": {"r²SCAN": [{"eV_higher": 0.28, "net_spin_moment_mu_B": 1, "new_bonds_angstrom": {"O126–Hf147": 2.38, "O158–H238": 1.01, "Hf179–O181": 2.42}, "broken_bonds_angstrom": {"Hf147–O158": 3.23, "O158–Hf215": 3.63}}, {"eV_higher": 0.41, "net_spin_moment_mu_B": 1, "new_bonds_angstrom": {"Si2–O155": 1.67, "Si2–H238": 1.49, "Si10–O118": 1.74, "O118–Hf143": 2.45}, "broken_bonds_angstrom": {"Si2–Si10": 3.16, "Si3–O118": 3.72, "O155–Hf174": 3.3, "O158–Hf215": 3.22}}]}, "charge +1": {"r²SCAN": [{"eV_higher": 0.96, "net_spin_moment_mu_B": 0, "new_bonds_angstrom": {"O155–H238": 0.97}, "broken_bonds_angstrom": {"O158–Hf215": 3.08}}, {"eV_higher": 1.2, "net_spin_moment_mu_B": 0, "new_bonds_angstrom": {"O118–Hf143": 2.33, "O128–Hf217": 2.42, "O158–H238": 0.98}, "broken_bonds_angstrom": {"Hf143–O158": 2.92, "O158–Hf215": 3.45}}, {"eV_higher": 1.45, "net_spin_moment_mu_B": 0, "new_bonds_angstrom": {"O125–H238": 0.97}, "broken_bonds_angstrom": {"O158–Hf215": 3.27}}, {"eV_higher": 1.61, "net_spin_moment_mu_B": 0, "new_bonds_angstrom": {"Si2–O155": 1.71, "Si2–H238": 1.55, "Hf143–H238": 2.07}, "broken_bonds_angstrom": {"Si2–Si10": 3.2, "O155–Hf174": 3.2, "O158–Hf215": 3.15}}, {"eV_higher": 1.73, "net_spin_moment_mu_B": 0, "new_bonds_angstrom": {"O118–Hf143": 2.4, "O123–H238": 1.0, "O128–Hf217": 2.64}, "broken_bonds_angstrom": {"O123–Hf211": 3.17, "O128–Hf215": 2.96}}]}}, "charges_tried_and_not_held_with_the_passivant": {"HSE06": {"0": "an electron lay in the stack's own empty states, wholly or in part"}, "r²SCAN": {"0": "an electron lay in the stack's own empty states, wholly or in part", "−1": "an electron lay in the stack's own empty states, wholly or in part"}}, "run_times": ["r²SCAN relaxation in our DFT code, 32 runs (236 to 238 atoms): 120 to 1,095 s each on 16 vCPUs (AMD EPYC, AMD EPYC 9755, Intel Xeon, Intel Xeon 6975P-C).", "search of the defect's forms with the learned potential PET-MAD, 6 runs (236 to 238 atoms): 200 to 580 s each on 16 vCPUs (AMD EPYC, Intel Xeon).", "r²SCAN single point with a search for lower states in our DFT code, 6 runs (236 to 238 atoms): 243 to 1,486 s each on 16 vCPUs (AMD EPYC, Intel Xeon).", "r²SCAN rough single points on the proposed forms in our DFT code, 11 runs (236 to 238 atoms): 113 to 210 s each on 16 vCPUs (AMD EPYC, AMD EPYC 9755, Intel Xeon, Intel Xeon 6975P-C).", "relaxations with a learned potential, and not DFT, 15 runs (236 to 238 atoms): 3 to 16 s each on one shared H100.", "HSE06 relaxation in our DFT code, 7 runs (236 to 238 atoms): 571 to 2,845 s each on 16 vCPUs (AMD EPYC, Intel Xeon).", "HSE06 single point with a search for lower states in our DFT code, 3 runs (237 to 238 atoms): 1,194 to 2,951 s each on 32 vCPUs (AMD EPYC, Intel Xeon).", "HSE06 relaxation in our DFT code (236 atoms): 638 s on 32 vCPUs (AMD EPYC).", "HSE06 single point with a search for lower states in our DFT code, 3 runs (236 atoms): 53 to 63 s each on one H200.", "r²SCAN relaxation in our DFT code, 40 runs (237 atoms): 13 to 35 s each on one H100.", "r²SCAN single point with a search for lower states in our DFT code, 4 runs (237 atoms): 16 to 19 s each on one H100.", "HSE06 relaxation in our DFT code, 8 runs (237 atoms): 19 to 92 s each on one H100.", "HSE06 single point with a search for lower states in our DFT code, 3 runs (237 atoms): 55 to 66 s each on one H100.", "HISS single point with a search for lower states in our DFT code, 3 runs (236 atoms): 65 to 82 s each on one H200.", "HISS single point with a search for lower states in our DFT code (237 atoms): 1,365 s on 32 vCPUs (AMD EPYC).", "TASK single point with a search for lower states in our DFT code, 4 runs (236 to 237 atoms): 240 to 666 s each on 16 vCPUs (AMD EPYC).", "HISS single point with a search for lower states in our DFT code, 3 runs (237 atoms): 68 to 97 s each on one H100.", "TASK single point with a search for lower states in our DFT code, 3 runs (237 atoms): 17 to 22 s each on one H100.", "r²SCAN displacements of hydrogen in our DFT code (237 atoms): 439 s on 16 vCPUs (AMD EPYC 9755)."]}